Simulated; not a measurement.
{"molecule": "SbF", "what": "The cross section and rate for the ionisation of antimony monofluoride by electrons, with its polarisability, in the gas", "formula": "FSb", "about": "Each species is calculated as one molecule in vacuum, in its lowest form found. Molecules are chosen to fill series, and some have never been made.", "series": ["The ions of MF, in the gas", "The ions of SbX, in the gas", "The ions of SbOₙF, in the gas", "The ions of SbHₙF, in the gas", "The ions of SbFₙ, in the gas", "The ions of SbFClₙ, in the gas", "The ions of SbFBrₙ, in the gas"], "method": {"structure": "The lowest form found of the neutral, a triplet, from starts that the learned potential OrbMol-v2 proposed. It was relaxed in ωB97X-D3(BJ), in PySCF.", "cross_section": "The binary-encounter-Bethe (BEB) model of Kim and Rudd (Phys. Rev. A 50, 3954), a formula with no fitted constant, on the binding and kinetic energies of Hartree–Fock orbitals from PySCF 2.15.1. Those are in def2-TZVP. The level with the largest share (93%) of the orbital that ωB97X-D3(BJ)'s ion lacks is moved to ωB97M-V's vertical ionisation energy, as is any that lies above that, and the others keep Hartree–Fock's energies, which are often too deep. The rates depend strongly on those levels, so they're rougher than the peak. It's the total over all the ions that a collision gives, but leaves out excitation followed by autoionisation. Orbitals of like energies are listed together. Atoms beyond Ne have that basis uncontracted, and SBKJC core potentials, after Huo and Kim (Chem. Phys. Lett. 319, 576). Ionisation from those cores is left out.", "on_G₀W₀'s_levels": "The same sum, on ωB97X-D3(BJ)'s orbitals in that basis, with their binding energies from PySCF's G₀W₀ (density-fitted, by analytic continuation), and with no level moved. Each estimates a band of the photoelectron spectrum, without spin–orbit coupling, though beyond about 20 eV a real band often breaks up into satellites. Levels that DFT puts deeper than 40 eV only keep DFT's energies, and are marked so. A level's make-up is Löwdin's, in the free atoms' orbitals. Each spin has levels of its own, which only roughly stand for the ion's multiplets.", "dipole_and_polarisability": "ωB97M-V without its VV10 term, in PySCF, with all electrons in x2c-TZVPPall and diffuse functions. The polarisability is the electronic part alone, from the dipole in small static fields."}, "checks_against_measurements": ["On 13 measured peak cross sections of main-group molecules (etchants, CO2 and halides of Si, Ga, Ge and Sn), BEB on Hartree–Fock's levels is off by a mean of 1.54 Å² (20.6%), and it misses the limits that were set beforehand (20% in values, 50% in their differences, and 85% of those with the right sign). Its mean signed error is -9.8%, and its largest is 3.71 Å². Its differences between related molecules are 38% off, and 10 of the 11 that are clearly not zero have the right sign. On those 13, BEB on G₀W₀'s levels is off by 22.7%, and misses the limits too. On 7 more (alcohols, oxides of nitrogen and C2H2), which are too few to judge, the two are off by 12.5% and 20.6%, or 16.1% and 19.5% with a rough value for SiMe4.", "The rates, and the cross sections away from the peak, aren't checked.", "On 240 measured photoelectron bands up to 20 eV, of 50 small closed-shell molecules with no metal (matched in order), G₀W₀ is off by a mean of 0.24 eV (1.6%) and at most 1.0 eV, which passes the limit of 3% that was set beforehand. On 58 measured first bands of closed shells, many with heavy atoms, G₀W₀ is off by a mean of 0.15 eV (1.3%) and at most 0.5 eV, which passes the limit of 3% that was set beforehand. Radicals' aren't checked.", "On 16 measured polarisabilities (of hydrides, halides, three metallocenes and OsO4), ωB97M-V is off by a mean of 0.31 Å³ (3.6%), which passes the limit of 6% that was set beforehand, as do its trends. It had no case like this one, so this counts as unchecked."], "vertical_ionisation_energy_eV": {"ωB97M-V": 8.63, "PBE0-D3(BJ)": 8.73, "r²SCAN-D4": 8.78, "B2GP-PLYP-D3(BJ)": 8.62, "CCSD(T)": 8.65}, "Hartree–Fock_orbitals_[binding_eV,kinetic_eV,electrons]": [[9.2, 14.4, 2, "moved to the ionisation energy"], [13.2, 27.1, 1], [15.4, 52.5, 1], [16.3, 79.5, 2], [17.0, 80.0, 2], [18.7, 56.4, 1], [20.8, 32.3, 1], [41.4, 103.5, 2], [714.2, 1013.4, 2]], "BEB_cross_section_Å²": {"10 eV": 0.401, "12 eV": 0.96, "15 eV": 1.69, "20 eV": 2.79, "30 eV": 4.28, "50 eV": 5.26, "70 eV": 5.36, "100 eV": 5.11, "200 eV": 3.99, "500 eV": 2.35, "1000 eV": 1.43}, "its_peak": {"eV": 64, "Å²": 5.37}, "BEB_rate_coefficient_for_Maxwellian_electrons_m³_per_s": {"kT = 2 eV": {"value": 4.4e-16, "with_the_methods'_highest_and_lowest_ionisation_energies": [4e-16, 4.4e-16]}, "kT = 3 eV": {"value": 2.5e-15, "with_the_methods'_highest_and_lowest_ionisation_energies": [2.3e-15, 2.5e-15]}, "kT = 5 eV": {"value": 1.2e-14, "with_the_methods'_highest_and_lowest_ionisation_energies": [1.1e-14, 1.2e-14]}, "kT = 10 eV": {"value": 4.8e-14, "with_the_methods'_highest_and_lowest_ionisation_energies": [4.6e-14, 4.8e-14]}}, "on_G₀W₀'s_levels": {"G₀W₀_levels_[binding_eV,kinetic_eV,electrons,make-up]": [[8.9, 17.1, 2, "91% Sb 5p"], [13.2, 44.6, 1, "43% F 2p, 42% Sb 5s"], [14.2, 59.3, 1, "63% F 2p, 22% Sb 5s"], [14.2, 78.9, 2, "95% F 2p"], [14.7, 78.5, 2, "93% F 2p"], [17.3, 41.7, 1, "51% Sb 5s, 45% F 2p"], [18.4, 27.1, 1, "72% Sb 5s, 24% F 2p"], [35.4, 103.9, 2, "91% F 2s"], [672.8, 1012.9, 2, "100% F 1s", "DFT's"]], "BEB_cross_section_Å²": {"10 eV": 0.271, "12 eV": 0.762, "15 eV": 1.46, "20 eV": 2.72, "30 eV": 4.33, "50 eV": 5.45, "70 eV": 5.62, "100 eV": 5.39, "200 eV": 4.26, "500 eV": 2.52, "1000 eV": 1.53}, "its_peak": {"eV": 68, "Å²": 5.62}, "BEB_rate_coefficient_for_Maxwellian_electrons_m³_per_s": {"kT = 2 eV": 3.5e-16, "kT = 3 eV": 2.1e-15, "kT = 5 eV": 1.1e-14, "kT = 10 eV": 4.7e-14}, "agreement": "Its first level, at 8.91 eV, is 1% above ωB97M-V's vertical ionisation energy without its spin–orbit shift. Its peak is 5% above that on Hartree–Fock's levels, and its rate at kT = 3 eV is 15% below theirs."}, "in_ωB97M-V": {"dipole_moment_D": 2.39, "mean_polarisability_Å³": 6.21}, "atoms_in_ωB97X-D3(BJ)_Å": "Sb 0.000 0.000 0.000; F -1.795 -0.517 0.456", "run_times": ["ωB97X-D3(BJ) relaxations of a neutral species, with its vibrations, and its single points in four functionals and with spin–orbit coupling, and its ions at that structure, its Hartree–Fock orbitals and its dipole in small fields, in PySCF (2 atoms): 99 s on 4 vCPUs (AMD EPYC).", "ωB97X-D3(BJ) single points of a neutral and its cation, with the neutral's Hartree–Fock orbitals and G0W0 levels, in PySCF (2 atoms): 20 s on 4 vCPUs (Intel Xeon)."]}